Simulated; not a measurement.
{"compound": "Pb(C9H10NS2)2", "formula": "C18H20N2PbS4", "g_per_mol": 599.8, "ligands_with_charges_guessed_from_their_bond_lengths": {"C9H10NS2": "CN(Cc1ccccc1)C(=S)[S-], bound by 2 S"}, "crystal": "The start is a measured structure (at 100 K, Akhtar et al., 2010, doi:10.1039/c0jm00830c; COD 7212921). As it's used here, it's in P2/c and is made of molecules, with 2 C18H20N2PbS4 in a primitive cell.", "method": "Plane-wave PAW DFT in VASP 6.6.1, at 520 eV, without spin–orbit coupling. rev-vdW-DF2 relaxed the crystal, with its cell and in its starting symmetry unless a mode at Γ proved clearly unstable, and the free molecule. r²SCAN-D4, r²SCAN+rVV10 and, in all but the dearest crystals, PBE0-D4 are single points on those structures. The compound is taken to stay this crystal and to evaporate whole: melting, other crystal forms, the loss of a ligand and decomposition weren't calculated, so a value doesn't show that it can be sublimed. Each molecule is in a cube that keeps it over 9 Å from its images, with a dipole correction. The crystal's k-mesh is 3×2×1 for its energies, in a primitive cell of 5.1×10.1×18.9 Å. PBE0's exact exchange is cut off at 7 Å in both phases. No larger or smaller molecule was tried in the vapour. Every method shares rev-vdW-DF2's harmonic vibrations. The crystal has no thermal expansion or disorder, which overstates the entropy of sublimation and the pressure. The gas is ideal, with one conformer and any mirror image. Above its melting point the real pressure is the liquid's, which is lower. The vibrations come from finite differences, of 0.007 Å in the gas and 0.007 Å in the crystal, in a cell of 360 atoms at one k-point, with Phonopy and no dipole–dipole correction. Imaginary modes count as real, and none as under 8 cm⁻¹. By our own approximation, each group that can turn has a weak further spring, so that its entropy tends to a free rotor's and doesn't grow without limit.", "known_errors": ["In a check against measurements, rev-vdW-DF2 met our marks for enthalpies and temperatures, but missed our mark for changes between like compounds. They're mostly halides, carbonyls, cyclopentadienyls and β-diketonates, with no amide or alkoxide. Some vibrations, single points and gases' shapes were redone after its first scores.", "On 69 measured crystals the enthalpy's mean error was 13% in rev-vdW-DF2, 13% in r²SCAN-D4, 19% in r²SCAN+rVV10 and 11% in PBE0-D4, with biases of +8%, +3%, +17% and +3%. Part of that is the measurements', as two of one compound differ by 13% on average, in the 39 that have several. In rev-vdW-DF2 the change between 92 like pairs was off by 14 kJ/mol (81% of its mean size), with the right sign in 40 of the 53 changes of 10 kJ/mol or more.", "On 29, the kelvins at which a measured pressure is reached were off by 8%, 12%, 8% and 12%, in that order of methods, and the pressures by a mean 1.0, 1.6, 1.0 and 1.7 powers of ten. For the 16 metal-organics, hypothetical packings included, log10 of the calculated pressure over the measured one averaged +1.2, +1.9, +0.1 and +2.4, and 9 M(acac)3's entropies of sublimation were 12 to 20% too high, which r²SCAN+rVV10's high enthalpies offset.", "Hypothetical packings were off by 24% in 25 enthalpies and 15% in 6 temperatures, in rev-vdW-DF2. The worst temperature, ZrBr4's, was off by -44%.", "A second DFT program, our DFT code, repeated 44 early crystals' static energies on the same structures. It differed by a mean 1.5% in r²SCAN+rVV10, but was always lower in rev-vdW-DF2: by 4 to 7% for compounds with carbon, and by up to 18% for halides.", "In small crystals, 680 eV (six tested) or finer grids (five) moved the static energies by 0.6% at most. Another 3 Å on the least vacuum and the mesh's least repeat (eleven) moved them by up to 0.3%, or 2% in SbI3. A larger cell for the vibrations moved six crystals' entropies by up to 1.6%, and their lowest optical modes by up to 7%, but in 39 whose first cell had forces of over 0.04 eV/Å it moved the entropy by up to 6%, and in 17 of those a low mode by 10 to 58%. ", "For a random 30 early molecules of over 35 atoms, a longer search of the gas's shapes, from another seed, gained at most 0.6 kJ/mol (0.3% of the static energy). "], "spin": {"net_unpaired_electrons": "0", "about": "No other spin of the crystal's own molecule was calculated."}, "sublimation": [{"change": "Pb(C9H10NS2)2, crystal → Pb(C9H10NS2)2, gas", "static_energy_kJ_per_mol": {"rev-vdW-DF2": 208.4, "r²SCAN-D4": 196.9, "r²SCAN+rVV10": 216.8, "PBE0-D4": 207.3, "range": "19.9 kJ/mol, 10% of their mean size"}, "enthalpy_at_298_K_kJ_per_mol": {"rev-vdW-DF2": 203.2, "r²SCAN-D4": 191.7, "r²SCAN+rVV10": 211.6, "PBE0-D4": 202.1, "range": "19.9 kJ/mol, 10% of their mean size"}, "entropy_at_298_K_and_1_bar_J_per_mol_K": 283, "zero_point_change_kJ_per_mol": -4.9}], "vapour_pressure_over_the_crystal": {"°C": [25, 275, 325, 375], "log10_Pa": {"r²SCAN-D4": [-13.8, 1.3, 2.8, 4.1], "r²SCAN+rVV10": [-17.3, -0.5, 1.1, 2.5], "PBE0-D4": [-15.6, 0.4, 1.9, 3.2]}, "K_at_which_it_is_133_Pa_(1_Torr)": {"rev-vdW-DF2": 609, "r²SCAN-D4": 573, "r²SCAN+rVV10": 635, "PBE0-D4": 605, "range": "62 K, 10% of their mean size"}}, "parts_of_the_first_static_energy_kJ_per_mol": {"parting_the_rigid_molecules_in_rev-vdW-DF2": 230.6, "their_relaxing_in_the_gas_in_rev-vdW-DF2": -22.1, "the_D4_term_of_r²SCAN-D4": 110.3, "the_D4_term_of_PBE0-D4": 199.7}, "in_rev-vdW-DF2": {"mean_bonds_Å": {"measured": {"Pb–S": 2.788}, "relaxed_crystal": {"Pb–S": 2.833}, "gas": {"Pb–S": 2.79}}, "crystal": {"density_g_per_cm3": 2.06, "short_contacts_between_molecules_Å": {"H···H": 2.08, "C···H": 2.72, "C···C": 3.29, "Pb···S": 3.71}, "lowest_optical_modes_at_Γ_cm-1": "19 23 24 28 32 37 39 46 48 50 55 61", "space_group": "P2/c", "hall_symbol": "-P 2yc", "cell_Å_and_degrees": [10.113, 5.085, 18.86, 90.0, 94.529, 90.0], "fractional_sites": "Pb 0.5000 0.1900 0.7500; S 0.6906 0.8074 0.7811; S 0.5116 0.9717 0.8922; N 0.7069 0.6173 0.9131; C 0.9197 0.9317 0.1526; C 0.8439 0.7106 0.1668; C 0.9143 0.0332 0.0837; C 0.7632 0.5922 0.1123; C 0.8340 0.9144 0.0293; C 0.6414 0.7844 0.8671; C 0.7579 0.6936 0.0430; C 0.8181 0.4572 0.8932; C 0.6659 0.5720 0.9849; H 0.9836 0.0250 0.1948; H 0.8477 0.6280 0.2205; H 0.9721 0.2070 0.0721; H 0.7042 0.4183 0.1235; H 0.8304 0.9936 0.9753; H 0.8752 0.5631 0.8550; H 0.7830 0.2700 0.8686; H 0.8830 0.4143 0.9414; H 0.6576 0.3576 0.9929; H 0.5665 0.6585 0.9868"}, "gas": {"Pb(C9H10NS2)2": {"search": "The learned potential OrbMol-v2 relaxed 48 shaken starts, with any groups turned, and no other isomer tried. DFT relaxed the shape that it has in the crystal's start, and the potential's lowest. The second ended lower, by 14.6 kJ/mol.", "ligand_atoms_at_bonding_distance": "Pb has 4 S", "dipole_D": 3.9, "symmetry_within_0.3_Å": {"symmetry_number": 1, "is_chiral": true}, "lowest_modes_cm-1": "20 23 25 31 36 45 56 58 61 73 89 104", "structure_Å": "Pb -0.814 1.733 1.798; S -0.137 -0.870 1.987; S -2.733 -0.103 0.692; S 0.099 1.647 -0.731; S 2.044 2.106 1.509; N -1.626 -2.539 0.574; N 2.756 1.550 -0.982; C -0.743 -3.370 -4.317; C 3.047 -3.109 -3.022; C -0.520 -2.220 -3.556; C -1.569 -4.379 -3.822; C 2.627 -2.639 -1.777; C 3.320 -2.200 -4.046; C -1.122 -2.077 -2.307; C -2.168 -4.239 -2.568; C 2.472 -1.270 -1.552; C 3.176 -0.830 -3.820; C -1.535 -1.274 1.044; C 1.726 1.765 -0.133; C -1.954 -3.087 -1.804; C 2.748 -0.354 -2.575; C -0.591 -3.529 0.865; C 4.136 1.560 -0.497; C -2.606 -2.927 -0.447; C 2.554 1.135 -2.369; H -0.265 -3.481 -5.293; H 3.162 -4.181 -3.195; H 0.139 -1.433 -3.931; H -1.742 -5.284 -4.409; H 2.414 -3.346 -0.972; H 3.655 -2.557 -5.022; H -0.938 -1.175 -1.715; H -2.808 -5.035 -2.177; H 2.128 -0.916 -0.577; H 3.403 -0.120 -4.621; H -0.382 -3.553 1.943; H 0.345 -3.297 0.331; H -0.952 -4.512 0.538; H 4.404 2.557 -0.118; H 4.797 1.289 -1.329; H 4.267 0.838 0.323; H -3.379 -2.144 -0.471; H -3.083 -3.871 -0.135; H 3.256 1.699 -3.006; H 1.534 1.430 -2.662"}}}, "run_times": ["r²SCAN single point on a molecule, to choose its spin, in VASP (45 atoms): 90 s on 16 vCPUs (Intel Xeon).", "rev-vdW-DF2 relaxation of a crystal and its cell in VASP (90 atoms): 480 s on 16 vCPUs (AMD EPYC).", "rev-vdW-DF2 force constants of a crystal by finite differences in VASP, 17 runs (360 atoms): 2,438 to 5,562 s each on 32 vCPUs (AMD EPYC, Intel Xeon).", "phonons and free energies from the force constants, in Phonopy (90 atoms): 3 s on 4 vCPUs (AMD EPYC).", "single points on a crystal, up to r²SCAN+rVV10, in VASP (90 atoms): 263 s on 16 vCPUs (AMD EPYC).", "single points on a crystal, up to PBE0, in VASP (90 atoms): 1,206 s on 16 vCPUs (AMD EPYC).", "rev-vdW-DF2 single point on a molecule in its crystal's shape, in VASP (45 atoms): 160 s on 16 vCPUs (AMD EPYC).", "a search of a molecule's shapes, with the learned potential OrbMol-v2 (45 atoms): 399 s on 8 vCPUs (AMD EPYC).", "rev-vdW-DF2 relaxation of a molecule in VASP, 2 runs (45 atoms): 624 to 1,492 s each on 16 vCPUs (AMD EPYC, Intel Xeon).", "rev-vdW-DF2 force constants of a molecule by finite differences in VASP, 7 runs (45 atoms): 2,192 to 3,290 s each on 16 vCPUs (AMD EPYC, Intel Xeon).", "single points on a molecule, up to r²SCAN+rVV10, in VASP (45 atoms): 376 s on 16 vCPUs (AMD EPYC).", "single points on a molecule, up to PBE0, in VASP (45 atoms): 553 s on 16 vCPUs (AMD EPYC)."]}